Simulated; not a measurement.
{"formula": "La4FeAg", "space_group": "C2/c", "property": "magnetic ordering temperature, exchange couplings and magnons", "method": {"name": "r²SCAN linear response, with a classical Monte Carlo", "program": "The DFT code and UppASD 6.0.2"}, "notes": ["The spins are turned slightly, with all the electrons free to relax, and the energy is mapped on E = −Σ J e·e over pairs of unit vectors, so a positive J favours parallel spins.", "The Curie–Weiss temperature is much rougher than an ordering temperature, and can have the wrong sign where couplings compete.", "A coupling's neighbours are the number of such pairs that an atom of its first site has, on average.", "An element's sites are numbered as they come in the structure.", "The remaining notes are on the crystal's structure and ground state.", "r²SCAN can give a metal moments that are too large, or that the real one lacks, and can choose the wrong order."], "caution": "Some of these results are doubtful; see the notes after them.", "values": {"curie_temperature_K": 538, "mean_field_temperature_K": 772, "curie_weiss_temperature_K": 772, "model_keeps_the_order": true, "magnon_bandwidth_meV": 279, "mean_spins_by_hirshfeld_partitioning_μB": {"Fe": 2.06}, "chief_couplings": [{"pair": "Fe–Fe", "distance_Å": 3.27, "neighbours": 2, "J_meV": 44.7}, {"pair": "Fe–Fe", "distance_Å": 6.54, "neighbours": 2, "J_meV": 27.3}, {"pair": "Fe–Fe", "distance_Å": 7.89, "neighbours": 4, "J_meV": 8.1}, {"pair": "Fe–Fe", "distance_Å": 8.09, "neighbours": 2, "J_meV": 1.9}, {"pair": "Fe–Fe", "distance_Å": 9.47, "neighbours": 4, "J_meV": 5.6}, {"pair": "Fe–Fe", "distance_Å": 10.97, "neighbours": 4, "J_meV": 1.7}, {"pair": "Fe–Fe", "distance_Å": 11.63, "neighbours": 2, "J_meV": -2.3}]}, "structure": {"cell": {"a": 8.787, "b": 13.096, "c": 6.544, "beta": 105.48}, "sites": [["La", "8f", 0.1024, 0.1704, 0.0388], ["La", "8f", 0.2074, 0.4203, 0.4098], ["Fe", "4e", 0, 0.9993, 0.25], ["Ag", "4e", 0, 0.6277, 0.25]], "relaxed_in": "r²SCAN", "starting_structure": "a calculated one from the Alexandria database"}, "ground_state": {"method": "r²SCAN", "program": "dft", "energy_above_hull_meV_per_atom": null, "magnetic_order": "ferromagnetic"}, "notes_on_the_results": {"notes": ["In this calculation it is a metal. The moments on La1 (0.34 μB) and La2 (0.28 μB) count as induced, and not as spins. Induced moments are by Hirshfeld's partitioning. The spins of Fe are given the atoms' own moments, by Hirshfeld's partitioning, since the DFT code's figure for the moment that turns with each is much smaller, or of the other sign. The magnons depend on that choice, and are rough.", "All of one atom's couplings add up to: Fe +199 meV. The model fades them out between 12 and 24 Å, and each sum is of the faded ones, though the chief couplings are given whole.", "In the model this order is stable against every small turn, so no spiral, canting or other order lies lower.", "The magnons are from linear spin-wave theory without anisotropy, and the stiffness D of ħω = Dq² is 2320 meV Å², the geometric mean of three principal values that run from 1100 to 4400. That is an exchange stiffness A of 4.5 pJ/m. The stiffness is for the crystal's own net moment, which is 0.43 times the sum of the model's spins. With the two so far apart, neither stiffness is given as a value. The higher magnons would be broadened by the electrons' spin flips.", "The response is on a k-mesh of 288 points, with a smearing of 0.1 eV.", "A metal's distant couplings converge slowly. In our test on 142 metals of up to 16 atoms, by the force theorem, a k-mesh 1.5 times as fine, with the couplings faded out by 36 Å, changed the mean-field temperature by a median 1%. It changed those stiffnesses and magnon speeds that we would give as values by a median 3%, and one in ten by over 14%, and it reversed the order's stability against small turns in 9 of the metals.", "The remaining notes are on the crystal's structure and ground state.", "The energy above the hull isn't given, since it didn't pass our checks."]}, "run_times": {"this_property": ["r²SCAN single point (12 atoms, 40 k-points, spin-polarised, light settings): 29 s on 4 vCPUs (AMD EPYC).", "r²SCAN single point with exchange couplings (12 atoms, 288 k-points, spin-polarised): 27 min on 16 vCPUs (Intel Xeon).", "UppASD, classical Heisenberg Monte Carlo temperature scan with the model's ground state and spin waves (2 spins and 324 couplings per cell, supercells of some thousands of spins): 3.6 min on 2 vCPUs (AMD EPYC).", "Together these used 7.4 vCPU-hours."]}}